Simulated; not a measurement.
{"material": "amorphous Hf₅₇Ta₄₃ oxide", "family": "amorphous high-κ oxides", "design": {"base": "Hf", "second": "Ta", "second_percent": 43, "third": null, "third_percent": 0, "fourth": null, "fourth_percent": 0, "nitrogen": 0}, "nominal_atomic_percent": {"Hf": 17.73, "O": 68.9, "Ta": 13.37}, "method": "One cell of this glass, which learned potentials quenched from the melt and DFT then relaxed. One cell's values scatter about the glass's. Springs kept the hot anions from pairing. So fast a quench leaves more disorder than a real glass has, and the composition may really crystallise or unmix. VASP then calculated the cells in r²SCAN+rVV10 at one k-point, without spin. A cell counts as relaxed if no force is over 0.15 eV/Å. A learned potential proposes how the ions follow a strain or a field, and directions in which it slides are pinned. That can leave one cell's modulus a fifth too high. The moduli are Voigt's averages, an upper bound. Neighbours are counted within 1.32 times the cation's usual distance to its three nearest anions, and their means are over the cations. The mean bond length averages each kind of bond's median. The formation energy is from the elements' crystals and molecules, whose runs had their own cutoff and k-meshes, with no correction. The electrons' responses are plain r²SCAN's. The spectrum is of independent electrons on a finer mesh, with the empty bands raised by HSE06's shift. Tauc's line is fitted where α is 30,000 to 200,000 per cm, and no gap is given where it ends well below the cells' lowest transitions. The index is at 633 nm, from ε∞ in a finite field, with that spectrum's dispersion.", "check_against_measurements": {"summary": "Against measurements on dense films and bulk glasses of oxides and oxynitrides, this method's mean error, and its root-mean-square error in a change, were: density 1% low and 5% (45 cases); Young's modulus 18% low and 21% (29 cases); index 1% high and 3% (34 cases); dielectric constant κ 3% low and 37% (76 cases); Tauc gap 13% low and 23% (31 cases, and 1 with no value). Over amorphous materials of all sorts, they were 1% high and 2% for 50 bond lengths, and 1% high and 13% for 53 coordination numbers. No formation energy or thermal conductivity was compared.", "properties": {"density": {"bar": "met", "least_change_taken_as_resolved": "12%"}, "Young's modulus": {"bar": "missed, with an error in a change of 21% (23% among films), against a bar of 11% and 64% for predicting no change", "least_change_taken_as_resolved": "26%"}, "refractive index": {"bar": "missed, with an error in a change of 4.1% among films, against a bar of 3.5% and 19% for predicting no change", "least_change_taken_as_resolved": "7%"}, "dielectric constant κ": {"bar": "missed, with an error in a change of 37% (45% among films), against a bar of 15% and 90% for predicting no change", "least_change_taken_as_resolved": "57%"}, "Tauc gap": {"bar": "missed, with an error in a change of 23%, against a bar of 9% and 39% for predicting no change", "least_change_taken_as_resolved": "26%"}, "mean bond length": {"bar": "missed, with an error in a change of 2.7% among films, against a bar of 2% and 22% for predicting no change", "least_change_taken_as_resolved": "4%"}, "mean coordination number": {"bar": "missed, with an error in a change of 13% (15% among films), against a bar of 10% and 69% for predicting no change", "least_change_taken_as_resolved": "17%"}}}, "atoms_in_the_cell": {"Hf": 18, "O": 71, "Ta": 14}, "density_g_per_cm3": 8.605, "youngs_modulus_gpa": 116.745, "mean_coordination": 6.219, "mean_bond_length_angstrom": 2.067, "formation_energy_ev_per_atom": -3.373, "bulk_modulus_gpa": 90.615, "shear_modulus_gpa": 45.416, "failures": [], "structure_from_the_learned_potential": {"cubic_cell_side_angstrom": 11.066, "positions_angstrom": {"Hf": [[7.424, 0.739, 10.314], [10.778, 10.91, 3.898], [4.57, 8.518, 5.854], [7.33, 4.619, 2.768], [10.709, 4.444, 8.19], [2.019, 1.5, 2.161], [8.395, 2.157, 6.975], [3.056, 5.418, 7.593], [8.28, 9.639, 2.448], [5.948, 6.876, 8.511], [4.54, 10.324, 9.267], [1.137, 4.763, 2.426], [9.646, 7.545, 8.492], [7.282, 8.361, 10.943], [0.32, 2.671, 5.407], [3.246, 0.195, 4.73], [5.107, 2.929, 8.782], [9.881, 2.351, 1.619]], "O": [[4.236, 3.912, 6.888], [4.823, 9.955, 4.424], [2.687, 10.147, 10.005], [8.157, 2.636, 2.816], [2.596, 9.389, 5.617], [3.144, 1.854, 0.461], [1.885, 7.64, 10.588], [8.744, 0.728, 8.503], [8.332, 5.763, 4.125], [6.348, 8.761, 1.939], [0.152, 1.832, 3.266], [1.676, 10.859, 3.385], [5.498, 10.988, 0.295], [6.472, 8.75, 6.738], [6.73, 4.847, 6.133], [0.631, 1.77, 0.67], [9.273, 0.473, 2.506], [8.048, 10.246, 0.464], [10.64, 2.262, 7.455], [2.089, 6.876, 6.518], [2.342, 3.251, 2.872], [0.163, 10.392, 5.796], [6.562, 10.742, 8.829], [6.166, 4.832, 8.981], [1.435, 1.438, 9.123], [9.342, 3.973, 6.322], [0.697, 9.601, 0.811], [1.809, 4.469, 0.424], [7.843, 6.682, 7.544], [0.064, 4.437, 4.333], [4.683, 6.696, 6.944], [10.423, 4.177, 1.819], [6.397, 2.524, 7.315], [3.912, 9.022, 1.823], [0.586, 6.676, 1.818], [3.973, 6.279, 9.274], [6.263, 6.13, 1.996], [2.068, 5.923, 3.921], [9.216, 1.647, 10.845], [10.833, 10.704, 9.557], [3.899, 0.725, 2.771], [7.315, 6.495, 10.277], [10.413, 8.013, 10.376], [4.154, 9.52, 7.564], [10.293, 6.205, 6.903], [7.585, 0.328, 6.197], [8.616, 10.204, 4.351], [6.615, 2.587, 10.155], [9.673, 1.461, 5.141], [7.339, 2.52, 5.135], [7.921, 4.284, 0.749], [4.602, 1.663, 5.217], [4.586, 7.266, 4.089], [1.245, 4.354, 6.607], [5.72, 4.001, 3.797], [9.335, 8.98, 7.001], [8.755, 3.378, 8.73], [4.3, 1.19, 8.925], [8.14, 8.789, 9.156], [9.51, 5.608, 9.403], [3.289, 3.827, 9.372], [10.309, 9.179, 2.811], [1.865, 1.547, 5.447], [5.539, 8.408, 9.888], [1.409, 5.534, 8.945], [0.611, 8.517, 8.175], [3.635, 6.302, 1.157], [0.151, 7.706, 4.984], [6.724, 0.137, 2.899], [8.728, 7.848, 1.392], [0.081, 3.33, 9.834]], "Ta": [[7.761, 9.927, 7.397], [4.819, 7.298, 2.29], [0.881, 5.93, 5.29], [5.065, 10.483, 2.059], [1.047, 9.367, 10.025], [2.614, 5.991, 10.572], [5.511, 3.229, 5.538], [7.974, 1.039, 4.098], [7.825, 4.583, 9.996], [10.674, 8.074, 1.244], [2.023, 2.709, 10.36], [8.364, 5.578, 6.005], [0.922, 8.812, 6.293], [10.522, 1.482, 9.302]]}}, "structure_relaxed_by_dft": {"cubic_cell_side_angstrom": 10.992, "positions_angstrom": {"Hf": [[7.422, 0.723, 10.265], [10.754, 10.814, 3.981], [4.721, 8.241, 5.653], [7.25, 4.572, 2.685], [10.586, 4.476, 8.102], [2.059, 1.513, 2.219], [8.336, 2.119, 6.935], [3.074, 5.355, 7.535], [8.281, 9.541, 2.51], [5.814, 6.973, 8.64], [4.661, 10.176, 9.428], [1.157, 4.776, 2.439], [9.377, 7.573, 8.371], [7.332, 8.231, 0.007], [0.349, 2.703, 5.36], [3.265, 0.196, 4.797], [5.039, 2.851, 8.717], [9.842, 2.332, 1.653]], "O": [[4.146, 3.792, 6.81], [4.663, 9.769, 4.157], [2.686, 9.66, 9.297], [8.091, 2.616, 2.795], [2.967, 9.46, 6.057], [3.172, 1.814, 0.497], [1.355, 7.489, 10.703], [8.682, 0.81, 8.495], [8.197, 5.751, 4.024], [6.34, 8.672, 1.996], [0.191, 1.815, 3.316], [1.737, 10.756, 3.437], [5.476, 10.906, 0.308], [6.651, 8.649, 5.689], [6.583, 4.835, 6.015], [0.681, 1.828, 0.719], [9.251, 0.49, 2.548], [8.045, 10.143, 0.488], [10.597, 2.312, 7.366], [2.097, 6.88, 6.522], [2.357, 3.275, 2.922], [0.366, 10.357, 5.887], [6.509, 10.797, 8.748], [6.008, 4.794, 8.93], [1.442, 1.403, 9.074], [9.176, 4.007, 6.325], [0.772, 9.663, 0.689], [1.776, 4.444, 0.415], [7.617, 6.706, 7.414], [0.015, 4.488, 4.312], [4.664, 6.556, 6.883], [10.376, 4.161, 1.842], [6.362, 2.548, 7.274], [3.868, 8.964, 1.698], [0.501, 6.677, 2.029], [3.81, 6.408, 9.227], [6.187, 6.045, 1.806], [2.105, 5.891, 3.962], [9.194, 1.643, 10.818], [10.738, 10.676, 9.374], [3.927, 0.798, 2.807], [7.218, 6.401, 10.212], [9.999, 8.179, 10.28], [5.252, 8.946, 7.726], [10.13, 6.256, 6.753], [7.416, 0.326, 6.142], [8.716, 10.132, 4.385], [6.568, 2.57, 10.079], [9.627, 1.452, 5.171], [7.321, 2.541, 5.094], [7.902, 4.22, 0.718], [4.701, 1.518, 5.252], [4.572, 7.083, 3.961], [1.218, 4.397, 6.542], [5.634, 3.916, 3.698], [9.043, 9.075, 7.023], [8.759, 3.326, 8.714], [4.225, 1.086, 8.95], [7.627, 8.564, 8.987], [9.352, 5.619, 9.238], [3.256, 3.851, 9.293], [10.356, 9.197, 2.72], [1.922, 1.614, 5.42], [5.409, 8.305, 10.299], [1.34, 5.541, 8.844], [0.432, 8.368, 8.105], [3.47, 6.293, 1.125], [0.349, 7.857, 4.977], [6.72, 0.068, 2.954], [8.749, 7.75, 1.508], [0.124, 3.355, 9.733]], "Ta": [[7.296, 9.694, 7.153], [4.771, 7.235, 2.145], [0.837, 5.976, 5.256], [5.01, 10.38, 2.166], [0.946, 9.33, 9.833], [2.416, 5.989, 10.468], [5.484, 3.205, 5.469], [7.949, 1.031, 4.097], [7.689, 4.505, 9.893], [10.693, 8.067, 1.186], [2.035, 2.658, 10.308], [8.213, 5.606, 5.914], [1.169, 8.787, 6.386], [10.414, 1.56, 9.212]]}}, "run_times": ["melt and quench on the learned potential PET-MAD-S 1.6, 6 runs (96 to 103 atoms): 4,277 to 9,391 s each on 4 vCPUs (AMD EPYC, Intel Xeon).", "r²SCAN+rVV10 relaxation in VASP, 6 runs (96 to 103 atoms): 281 to 1,161 s each on 16 vCPUs (AMD EPYC, Intel Xeon).", "r²SCAN response to a field in VASP, 4 runs (96 to 103 atoms): 1,291 to 2,095 s each on 16 vCPUs (AMD EPYC, Intel Xeon).", "r²SCAN+rVV10 force constants in VASP, 4 runs (96 to 103 atoms): 570 to 940 s each on 16 vCPUs (AMD EPYC, Intel Xeon).", "r²SCAN+rVV10 elastic constants in VASP, 6 runs (96 to 103 atoms): 937 to 2,119 s each on 16 vCPUs (AMD EPYC, Intel Xeon).", "HSE06 levels in VASP, 4 runs (96 to 103 atoms): 231 to 431 s each on 16 vCPUs (AMD EPYC, Intel Xeon).", "r²SCAN optical spectrum in VASP, 4 runs (96 to 103 atoms): 669 to 1,282 s each on 16 vCPUs (AMD EPYC, Intel Xeon)."]}